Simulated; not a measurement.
{"property": "binding of a point defect to a dislocation", "host": "Ge", "host_structure": "diamond-cubic", "dislocation": "30° Shockley partial", "burgers_vector": "1/6⟨112⟩, 2.32 Å long", "line": "⟨110⟩", "glide_plane": "{111}", "form": "glide set, with its core atoms paired along the line", "defect": "Zn in place of Ge", "series": ["Substitutes for Ge, and its vacancy, at the 30° Shockley partial in Ge, by defect", "Zn in place of Ge at the dislocations of Ge, by dislocation", "Substitutional Zn at the 30° Shockley partial in diamond-cubic elements, by host"], "definition": "The defect's energy in the perfect crystal less that at its best place found at the core, each over the same cell without it, so that a positive value means attraction. The defect is defined by the atoms added and removed, and may take any shape. The main value has the Fermi level at the middle of each method's own gap, and on each side the charge that HSE06 makes stable there, among those found. The cores' own bands keep their filling.", "cell": "A periodic cell of 576 atoms, 16.1 Å long along the line, has two straight dislocations of opposite sign, joined by a ribbon of intrinsic stacking fault. Each lies 19 Å from the nearest other, and the cell was strained to cancel its mean stress, except along the line. One dislocation takes the defect.", "method": "Plane-wave PAW DFT in our DFT code, at 0 K, with no vibrations or spin–orbit coupling. Every run has a cutoff of 330 eV (the middle of its fade, and below the program's default for many elements), with our DFT code's larger frozen core for Ge, and Gaussian smearing of 0.01 eV. r²SCAN relaxed the structures, at its own lattice. The values in HSE06 and a dielectric-dependent r²SCAN hybrid (5.6% exact exchange, which is 1/ε∞ in r²SCAN) are single points on those. Each supercell's energy follows our DFT code's search for lower electronic states, magnetic ones included. The reference is a perfect supercell of 576 atoms with the same length along the line. Forces are under 0.02 eV/Å, at the k-point (¼, ¼, ¼). Charged cells have Kumagai and Oba's correction, with r²SCAN's static permittivity (a mean of 17.7), and the two cells are aligned by the potential at the atoms farthest from the cores. A charge counts only where our own test finds its carriers bound to the defect, and not spread through the cell or along a core. A carrier that only a hybrid's own relaxation would trap is missed.", "search": "At the core the learned potential PET-MAD made 79 relaxations, from unlike sites and from random leaps. At each charge of the main search another learned potential relaxed 59 starts. DFT relaxed 19 structures: the lowest of those and some sites picked for their strain or bonding, and at other charges its own lowest and some with a bond opened. The perfect crystal was searched likewise, with 4 in DFT.", "known_errors": "This kind of calculation missed its small check against measurements. In Si, r²SCAN binds neutral O 44% and neutral B 90% more strongly than measured, and neutral Au 53% more weakly, though measurements average over sites. A weaker check of sites, mostly against images of nitride alloys, passed with 9 of 10: in eight cases in GaN, AlN and diamond (four from one experiment) r²SCAN puts the solute on the observed side of the core, as its size alone would, and in GaN it picks the dislocation that gathers more Al, but not the one that gathers more Mg. Binding energies in other hosts, and the charge levels, are unchecked. In 15 repeats, a cell with 1.8 times the atoms changed r²SCAN's binding by 0.025 eV (3%) on average, and by up to 0.08 eV (20%) for a charged dopant in GaAs. In 5, a longer line changed it by 0.016 eV (1%) on average. In 29 random cases, two searches from different seeds, one twice as wide and neither with exchanges of atoms, gave main values within 0.05 eV in 25. For a vacancy and an interstitial in SiC they differed by 0.6 and 0.7 eV (19 and 66%). In 6 cases the energy at some charge differed by over 0.1 eV, so the other charges and the levels are less sure. On 67 bindings in 14 semiconductors, r²SCAN in VASP differed by 0.024 eV (2%) on average, and at most by 0.18 eV (43%), for Cu in InP. That leaves out five in which VASP ended in another spin state, and those in which it gave no value. In 58 tests of r²SCAN, PBEsol and RPBE on small cells, these settings gave forces within 0.5% of those at 600 eV with the default cores.", "doubts": ["Some of these results are doubtful; see the notes after them."], "charge": {"at_the_core": -2, "in_the_perfect_crystal": -2}, "binding_energy_eV": {"r²SCAN": 0.35, "HSE06": 0.41, "dielectric-dependent r²SCAN hybrid": 0.37}, "agreement": "All find attraction. They span 0.06 eV, or 16% of their mean size.", "by_charge": {"+2": {"r²SCAN at the core": "leaves holes in a band", "r²SCAN in the perfect crystal": "not calculated"}, "0": {"r²SCAN at the core": "4 Ge at 2.43–2.48 Å, 0.0 μB", "r²SCAN in the perfect crystal": "leaves holes in a band"}, "−1": {"r²SCAN at the core": "4 Ge at 2.42–2.47 Å, 1.0 μB", "r²SCAN in the perfect crystal": "leaves holes in a band"}, "−2": {"r²SCAN at the core": "4 Ge at 2.38–2.46 Å, 0.0 μB", "r²SCAN in the perfect crystal": "4 Ge at 2.38 Å, 0.0 μB", "binding_eV": {"r²SCAN": 0.35, "HSE06": 0.41}}}, "charge_levels": {"about": "Transitions between the charges that count, in eV above the perfect crystal's valence edge, so with no shallow, hydrogen-like ones. HSE06 has only the charges that r²SCAN makes stable in or near its gap, at the core or in the crystal. The core's are given only within the window in which the clean core stays neutral, as judged by the clean array's bands and by opening a bond to trap two carriers.", "r²SCAN": {"crystal's_gap": 0.34, "in_the_perfect_crystal": "none found", "window": [0.09, 0.23], "at_the_core": {"0/−1": 0.16, "−1/−2": 0.17}, "binding_eV_with_the_Fermi_level_at_the_window's_ends": [0.5, 0.35]}, "HSE06": {"crystal's_gap": 0.77, "in_the_perfect_crystal": "none found", "window": [0.11, 0.61], "at_the_core": {"0/−1": 0.22, "−1/−2": 0.28}, "binding_eV_with_the_Fermi_level_at_the_window's_ends": [0.69, 0.41]}}, "structures_in_r²SCAN": {"about": "Of the main states. Atoms are given in Å from the guest, with z along the line, and at the core y normal to {111}. The crystal's nearest neighbours are 2.46 Å apart. A Löwdin charge depends on its basis, and suits only a comparison of the two places.", "clean_core": {"period_ang": 8.03, "in_8.03_ang_of_line": {"rings_of_3_4_5_or_7_atoms": {"5": 3}, "atoms_without_their_four_usual_neighbours": {}}, "shortest_and_longest_bonds_ang": {"Ge–Ge": [2.41, 2.57]}, "least_and_greatest_bond_angle_deg": [90, 126]}, "at_the_core": {"ang_from_the_core's_middle": 3.3, "side": "away from the extra half-plane (stretched)", "clean_site's_Voronoi_volume_percent_over_the_crystal's": 5.8, "clean_site's_neighbours": {"Ge": 4}, "electron's_potential_energy_at_the_clean_site_over_the_far_atoms'_eV": -0.11, "nearest_atoms": "4 Ge at 2.38–2.46 Å", "ang_off_its_site": 0.07, "host_atoms_that_moved_over_0.3_bonds": 0, "Lowdin_charge_e": 1.26, "moment_added_to_the_cell_muB": 0.0, "charge_correction_eV": 0.16, "atoms": ["Zn 0.00 0.00 0.00", "Ge -1.24 0.72 1.90", "Ge -0.02 -2.43 0.12", "Ge 2.28 0.73 0.51", "Ge -1.24 0.79 -1.97", "Ge 3.52 -0.09 -1.47", "Ge -1.61 3.15 1.62", "Ge -0.05 0.00 -3.94", "Ge 1.12 -3.39 -1.81", "Ge -0.03 0.00 4.03", "Ge -3.58 -0.08 1.92", "Ge -2.32 -3.37 0.02", "Ge 1.13 -3.38 2.13", "Ge -3.57 -0.06 -2.13", "Ge 2.61 3.16 0.97", "Ge 2.36 0.70 -3.52", "Ge 3.56 -0.10 2.44", "Ge -1.47 3.18 -2.55"]}, "in_the_perfect_crystal": {"nearest_atoms": "4 Ge at 2.38 Å", "ang_off_its_site": 0.0, "host_atoms_that_moved_over_0.3_bonds": 0, "Lowdin_charge_e": 1.28, "moment_added_to_the_cell_muB": 0.0, "charge_correction_eV": 0.17, "atoms": ["Zn 0.00 0.00 0.00", "Ge 1.13 -0.80 1.94", "Ge 1.13 -0.80 -1.94", "Ge 0.00 2.38 0.00", "Ge -2.25 -0.80 0.00", "Ge 0.04 -0.03 3.99", "Ge 0.04 -0.02 -3.99", "Ge 2.28 3.29 0.00", "Ge -1.14 3.29 1.97", "Ge -3.48 -0.02 -1.97", "Ge -3.48 -0.02 1.97", "Ge -2.34 -3.24 0.00", "Ge -1.14 3.29 -1.97", "Ge 3.45 -0.03 2.03", "Ge 1.17 -3.24 2.03", "Ge 3.45 -0.03 -2.03", "Ge 1.17 -3.24 -2.03"]}}, "notes_on_the_results": {"doubts": ["Our DFT code warned of gap_may_close in HSE06 and the dielectric-dependent r²SCAN hybrid."]}, "run_times": ["r²SCAN relaxation of the host alone in the dipole's cell, with a search for lower electronic states, in our DFT code (576 atoms): 397 s on 32 vCPUs (AMD EPYC).", "a search of a defect's sites and shapes, with the learned potential PET-MAD, 2 runs (576 atoms): 197 to 288 s each on 16 vCPUs (AMD EPYC).", "r²SCAN relaxation of the defect in the dipole's cell, with a search for lower electronic states, in our DFT code, 19 runs (576 atoms): 407 to 1,244 s each on 32 vCPUs (AMD EPYC, Intel Xeon).", "relaxations with a learned potential, and not DFT, 8 runs (576 atoms): 4 to 10 s each on one shared H100.", "HSE06 single point of the defect in the dipole's cell, with a search for lower electronic states, in our DFT code, 3 runs (576 atoms): 52 to 59 s each on one H100.", "HSE06 single point of the host alone in the dipole's cell, with a search for lower electronic states, in our DFT code (576 atoms): 48 s on one H200.", "r²SCAN relaxation of carriers that the clean core traps, in the dipole's cell, with a search for lower electronic states, in our DFT code, 2 runs (576 atoms): 408 to 462 s each on 32 vCPUs (AMD EPYC).", "dielectric-dependent r²SCAN hybrid single point of the defect in the dipole's cell, with a search for lower electronic states, in our DFT code (576 atoms): 71 s on one H100.", "dielectric-dependent r²SCAN hybrid single point of the host alone in the dipole's cell, with a search for lower electronic states, in our DFT code (576 atoms): 66 s on one H200.", "r²SCAN relaxation of the host alone in the perfect supercell, with a search for lower electronic states, in our DFT code (576 atoms): 359 s on 32 vCPUs (AMD EPYC).", "r²SCAN relaxation of the defect in the perfect supercell, with a search for lower electronic states, in our DFT code, 4 runs (576 atoms): 476 to 1,171 s each on 32 vCPUs (AMD EPYC).", "HSE06 single point of the defect in the perfect supercell, with a search for lower electronic states, in our DFT code (576 atoms): 49 s on one H100.", "HSE06 single point of the host alone in the perfect supercell, with a search for lower electronic states, in our DFT code (576 atoms): 46 s on one H200.", "dielectric-dependent r²SCAN hybrid single point of the defect in the perfect supercell, with a search for lower electronic states, in our DFT code (576 atoms): 64 s on one H100.", "dielectric-dependent r²SCAN hybrid single point of the host alone in the perfect supercell, with a search for lower electronic states, in our DFT code (576 atoms): 62 s on one H200."]}